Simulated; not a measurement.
{"formula": "CsCrUO6", "space_group": "P2_1/c", "property": "magnetic ground state among collinear orders", "method": {"name": "r²SCAN+U (U = 1 eV on Cr and 1 eV on uranium)", "program": "dft", "known_error": "On oxides and halides with a U in our tests, it told rightly whether a magnet has a net moment or is an antiferromagnet in 158 of 184, missed measured ordered moments by 0.3 μB on average, and gave an order to 10 of 11 that really have none."}, "notes": ["The moments are spins alone, and a site's is that within a sphere whose radius is about 0.4 of its atom's shortest bond.", "A label such as O1 counts that element's sites, in the structure's order.", "The values with spin–orbit coupling rest on a further run, with no atom moved and the spins started along c. All the others leave it out.", "In our tests on oxides, the gap in r²SCAN with a U missed measured ones by 0.5 eV on average, and was about as often too wide as too narrow.", "With spin–orbit coupling a gap in r²SCAN+U is usually too narrow, so it needn't be nearer the real one than the gap without."], "caution": "Some of these results are doubtful; see the notes after them.", "structure": {"cell": {"a": 7.405, "b": 8.36, "c": 10.562, "beta": 106.36}, "sites": [["Cs", "4e", 0.0398, 0.2357, 0.3672], ["Cr", "4e", 0.3941, 0.6431, 0.9431], ["U", "4e", 0.4883, 0.0177, 0.1777], ["O", "4e", 0.1758, 0.6329, 0.9277], ["O", "4e", 0.2376, 0.0555, 0.1206], ["O", "4e", 0.2623, 0.0213, 0.7602], ["O", "4e", 0.4293, 0.7105, 0.7878], ["O", "4e", 0.4651, 0.0594, 0.3956], ["O", "4e", 0.4749, 0.6592, 0.5068]], "relaxed_in": "r²SCAN+U (U = 1 eV on Cr and 1 eV on uranium)", "starting_structure": "a measured one from the Crystallography Open Database"}, "values": {"magnetic_order": "antiferromagnetic", "kind_of_order_is_decided_in_this_method": true, "net_moment_μB_per_formula_unit": 0.0, "site_moments_μB": {"Cr": [0.8, -0.8], "O1": [0.11, -0.11]}, "with_spin_orbit": {"sizes_of_spin_moments_μB": {"Cr": 0.8}}, "without_it_on_the_same_k_points": {"sizes_of_spin_moments_μB": {"Cr": 0.8}}, "list_of_orders": [{"order": "the ground state's order (spins opposed in none of the Cr–Cr pairs at 2.93 Å, all at 5.58 Å and none at 6.72 Å)", "energy_meV_per_magnetic_atom": -1.7}, {"order": "spins opposed in none of the Cr–Cr pairs at 2.93 Å, all at 5.58 Å and all at 6.72 Å", "energy_meV_per_magnetic_atom": -1.7}, {"order": "spins opposed in none of the Cr–Cr pairs at 2.93 Å, half at 5.58 Å and all at 6.72 Å", "energy_meV_per_magnetic_atom": -0.4}, {"order": "spins opposed in none of the Cr–Cr pairs at 2.93 Å, half at 5.58 Å and none at 6.72 Å", "energy_meV_per_magnetic_atom": -0.4}, {"order": "parallel spins", "energy_meV_per_magnetic_atom": 0}, {"order": "spins opposed in all of the Cr–Cr pairs at 2.93 Å, none at 5.58 Å and none at 6.72 Å", "energy_meV_per_magnetic_atom": 10.6}]}, "ground_state": {"method": "r²SCAN+U", "program": "dft", "energy_above_hull_meV_per_atom": 0}, "notes_on_the_results": {"notes": ["By their coarse meshes of k-points, the list's energies can be several meV off.", "Spins are parallel out to 2.93 Å, and opposed in all of the Cr–Cr pairs at 5.58 Å and in none at 6.20 Å. The spins form (010) layers 1.8 to 2.4 Å apart, two up and two down.", "This is the lowest state found from 14 collinear starts. The list's distances and energies, per Cr, are from rougher runs with fewer k-points, on the structure relaxed from parallel spins. With the full k-points, and relaxed only where that promised a gain, this state lies 1.7 meV per Cr below parallel spins. Relaxing this order promised next to no gain, so its structure is the one to which the parallel start relaxed. The list leaves out further states, from 0.0 up.", "The electrons with a U may settle in several states, and this is the lowest that a search found in this cell.", "The ground state's band edges weren't searched for again with spin–orbit coupling, so its gap with that may be too wide."]}}